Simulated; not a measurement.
{"formula": "C20H12N2O4Pb", "space_group": "P-1", "property": "orbital make-up of the electronic states", "method": {"name": "r²SCAN+rVV10, with Löwdin's projections of the states", "program": "our DFT code", "known_error": "In our tests on 61 crystals, our DFT code and VASP agreed within 0.05 eV on a centre and 1 point on a share nine times in ten, but another choice of orbitals often changes a share by 10 to 60% of itself, and typically moves a centre by 0.1 eV, or by 0.3 for an early metal's d and 0.7 for a metal's p."}, "notes": ["Our DFT code projects the states on free atoms' orbitals, made orthogonal by Löwdin's method, and our own script averages over energy, so counts and shares are approximate.", "A shell's centre is the mean energy of the middle 80% of its filled states, over all its element's atoms, and its marks are the means around their 10% and 90% points. Its count includes its share of the bonds, so a formally empty shell has one too.", "Energies are from the valence-band top, and states are counted down to −12 eV, or −17 for Pb 6s. A shell may have gaps between its marks, so its centre is a mean and needn't be a level. Weight in a distant band can pull a mark far out, and the centre too.", "The shares of the highest filled and the lowest empty state are means over any states that are degenerate with them. Those within 0.3 eV can differ, since a flatter band nearby can outweigh that state.", "The rest of the states lies in shells that aren't named, such as most elements' outer s, or in no orbital, as between the atoms.", "These states are calculated without spin–orbit coupling, which would split Pb 6p.", "The remaining notes are on the crystal's structure and ground state.", "The gap in r²SCAN+rVV10 is typically 20 to 30% too narrow, by our tests."], "caution": "Some of these results are doubtful; see the notes after them.", "values": {"filled_shells": {"N 2p": {"electrons_per_atom": 3.5, "centre_eV": -4.37, "lower_mark_eV": -9.9, "upper_mark_eV": -1.3}, "H 1s": {"electrons_per_atom": 0.7, "centre_eV": -6.01, "lower_mark_eV": -10.2, "upper_mark_eV": -3.2}, "Pb 6s": {"electrons_per_atom": 1.9, "centre_eV": -5.09, "lower_mark_eV": -8.0, "upper_mark_eV": -0.2}, "Pb 6p": {"electrons_per_atom": 1.0, "centre_eV": -2.48, "lower_mark_eV": -6.5, "upper_mark_eV": -0.4}, "C 2p": {"electrons_per_atom": 2.7, "centre_eV": -5.08, "lower_mark_eV": -9.9, "upper_mark_eV": -1.2}, "O 2p": {"electrons_per_atom": 4.7, "centre_eV": -2.91, "lower_mark_eV": -6.6, "upper_mark_eV": -0.5}}, "shares_within_0.3_eV_of_the_valence_band_top_percent": {"O 2p": 55, "Pb 6s": 16, "C 2p": 13, "Pb 6p": 6, "N 2p": 5, "H 1s": 1, "the rest": 4}, "shares_within_0.3_eV_of_the_conduction_band_bottom_percent": {"C 2p": 73, "N 2p": 21, "Pb 6p": 1, "O 2p": 1, "the rest": 4}, "shares_of_the_highest_filled_state_percent": {"O 2p": 52, "Pb 6s": 17, "C 2p": 14, "Pb 6p": 7, "N 2p": 5, "H 1s": 1, "the rest": 4}, "shares_of_the_lowest_empty_state_percent": {"C 2p": 69, "N 2p": 25, "Pb 6p": 1, "O 2p": 1, "the rest": 4}}, "structure": {"cell": {"a": 7.437, "b": 9.813, "c": 13.014, "alpha": 67.5, "beta": 82.45, "gamma": 71.07}, "sites": [["N", "2i", 0.0514, 0.2488, 0.201], ["N", "2i", 0.1966, 0.854, 0.8683], ["H", "2i", 0.0713, 0.2875, 0.7844], ["H", "2i", 0.0621, 0.4755, 0.5714], ["H", "2i", 0.1461, 0.2409, 0.5224], ["H", "2i", 0.1602, 0.2873, 0.3202], ["H", "2i", 0.1926, 0.8261, 0.174], ["H", "2i", 0.2903, 0.3856, 0.8465], ["H", "2i", 0.4121, 0.9524, 0.8389], ["H", "2i", 0.4249, 0.9305, 0.0363], ["H", "2i", 0.4006, 0.4373, -0.008], ["H", "2i", 0.3886, 0.4123, 0.1933], ["H", "2i", 0.3666, 0.6359, 0.3313], ["H", "2i", 0.4836, 0.0694, 0.5452], ["Pb", "2i", 0.1588, 0.8879, 0.6551], ["C", "2i", 0.0682, 0.2826, 0.8693], ["C", "2i", 0.0733, 0.7928, 0.9427], ["C", "2i", 0.0557, 0.2614, 0.0936], ["C", "2i", 0.0666, 0.7802, 0.0551], ["C", "2i", 0.1887, 0.3354, 0.9032], ["C", "2i", 0.1835, 0.3278, 0.0152], ["C", "2i", 0.1689, 0.3013, 0.2333], ["C", "2i", 0.1964, 0.8317, 0.0887], ["C", "2i", 0.2061, 0.3988, 0.5804], ["C", "2i", 0.2223, 0.8992, 0.3749], ["C", "2i", 0.2543, 0.2673, 0.5536], ["C", "2i", 0.2873, 0.5807, 0.6448], ["C", "2i", 0.3162, 0.9027, 0.9019], ["C", "2i", 0.3224, 0.8918, 0.012], ["C", "2i", 0.3036, 0.3847, 0.0518], ["C", "2i", 0.2969, 0.3718, 0.1611], ["C", "2i", 0.3422, 0.4348, 0.6211], ["C", "2i", 0.422, 0.795, 0.3908], ["C", "2i", 0.4412, 0.1719, 0.5666], ["C", "2i", 0.4727, 0.6638, 0.3626], ["O", "2i", 0.1397, 0.6864, 0.5965], ["O", "2i", 0.1136, 0.8871, 0.3149], ["O", "2i", 0.1697, 0.9997, 0.4211], ["O", "2i", 0.3857, 0.5935, 0.7101]], "relaxed_in": "r²SCAN+rVV10", "starting_structure": "a measured one from the Crystallography Open Database"}, "ground_state": {"method": "r²SCAN+rVV10", "program": "our DFT code", "energy_above_hull_meV_per_atom": 181, "magnetic_order": "none"}, "notes_on_the_results": {"notes": ["What a shell has below the lowest energy that is counted, as in the 2s bands of N, O and F, is left out, so its count can be short. That limit may run through a band here, so the marks and centres of H 1s may depend on it."]}, "run_times": {"this_property": ["Our DFT code, r²SCAN+rVV10 single point with density of states (78 atoms, 36 k-points, 280-point k-mesh for the density of states): 5.3 min on 16 vCPUs (AMD EPYC)."]}}